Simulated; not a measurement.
{"formula": "MgZnS2", "space_group": "Pna2_1", "property": "elastic stiffness", "method": {"name": "r²SCAN, from the stresses under strains of about 1% with the atoms relaxed, at 0 K", "program": "dft", "known_error": "In our tests of r²SCAN on semiconductors and insulators without moments, the bulk modulus was typically 6% from the measured one (167 crystals), and the shear modulus 4%, mostly too high (57)."}, "notes": ["The constants are the independent ones, in Voigt's notation, with x along a and y in the plane of a and b.", "The first three moduli are a polycrystal's, as Hill's means of Reuss's and Voigt's bounds, and they give the sound speeds and the Debye temperature. The hydrostatic bulk modulus is a single crystal's, in the limit of zero pressure. The minimum conductivity is Cahill's estimate of what vibrations alone would carry in the same solid fully disordered, at high temperature, and isn't the crystal's.", "An elastically stable crystal can still have unstable vibrations.", "The remaining notes are on the crystal's structure and ground state.", "The gap in r²SCAN is typically 20 to 30% too narrow, by our tests."], "values": {"bulk_modulus_GPa": 68.2, "shear_modulus_GPa": 26.1, "young_modulus_GPa": 69.5, "poisson_ratio": 0.33, "elastically_stable": true, "elastic_constants_GPa": {"C11": 105, "C12": 55.0, "C13": 44.0, "C22": 104, "C23": 45.9, "C33": 115, "C44": 23.9, "C55": 22.4, "C66": 26.3}, "density_g_per_cm3": 3.02, "hydrostatic_bulk_modulus_GPa": 68.2, "bulk_modulus_bounds_GPa": [68.2, 68.2], "shear_modulus_bounds_GPa": [25.8, 26.5], "universal_anisotropy_index": 0.12, "bulk_over_shear_modulus": 2.61, "young_moduli_along_x_y_z_GPa": [71.5, 69.9, 89.7], "linear_compressibilities_along_x_y_z_per_TPa": [4.97, 4.83, 4.86], "longitudinal_sound_speed_km_per_s": 5.84, "transverse_sound_speed_km_per_s": 2.94, "mean_sound_speed_km_per_s": 3.3, "debye_temperature_K": 355, "minimum_lattice_thermal_conductivity_W_per_m_K": 0.85}, "structure": {"cell": {"a": 6.774, "b": 7.842, "c": 6.363}, "sites": [["Mg", "4a", 0.0871, 0.1236, 0], ["Zn", "4a", 0.0802, 0.6258, 0.0021], ["S", "4a", 0.0743, 0.6183, 0.3703], ["S", "4a", 0.091, 0.1321, 0.3857]], "relaxed_in": "r²SCAN", "starting_structure": "a calculated one from the Alexandria database"}, "ground_state": {"method": "r²SCAN", "program": "dft", "energy_above_hull_meV_per_atom": 23, "magnetic_order": "none"}, "run_times": {"this_property": ["r²SCAN relaxation in a fixed cell for the elastic constants, 7 runs (16 atoms, 72 k-points): from 11 s (2 steps) to 27 s (4 steps) on 16 vCPUs (AMD EPYC), summing to 2.6 min."]}}